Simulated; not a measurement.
{"formula": "C13H18N4O3", "space_group": "C2/c", "property": "band gap", "method": {"name": "HSE06, without phonons or spin–orbit coupling, but for the values that name the coupling", "program": "dft", "known_error": "In our tests on crystals of molecules or rare-gas atoms, HSE06's gap was 2 to 4.6 eV narrower than our G₀W₀'s and 3.8 narrower than one measured band gap, though 0.3 above one edge of absorption."}, "notes": ["HSE06's band edges were sought on its k-mesh, at points where the ground state's bands lie at or near their edges, and where its own levels pointed to a narrower gap. So a place that symmetry doesn't fix is usually taken from those bands, and is only rough.", "Coordinates of k are in the reciprocal axes of the conventional cell."], "structure": {"cell": {"a": 16.218, "b": 6.914, "c": 11.76, "beta": 93.75}, "sites": [["C", "4e", 0, 0.0869, 0.25], ["C", "8f", 0.0859, 0.0686, 0.4298], ["C", "8f", 0.1589, 0.4166, 0.6306], ["C", "8f", 0.1761, 0.079, 0.4061], ["C", "8f", 0.2022, 0.1647, 0.3073], ["C", "8f", 0.2143, 0.333, 0.7113], ["C", "8f", 0.2363, 0.0012, 0.9813], ["H", "8f", 0.0372, 0.1658, 0.8329], ["H", "8f", 0.0413, 0.466, 0.3361], ["H", "8f", 0.0618, 0.2126, 0.4468], ["H", "8f", 0.079, 0.0179, 1.0063], ["H", "8f", 0.1018, 0.4407, 0.9311], ["H", "8f", 0.0929, 0.4175, 0.6416], ["H", "8f", 0.1571, 0.2288, 0.2462], ["H", "8f", 0.1914, 0.2688, 0.787], ["H", "8f", 0.2187, 0.0703, 0.0592], ["O", "4e", 0, 0.2683, 0.25], ["O", "8f", 0.0559, 0.4122, 0.874], ["N", "8f", 0.0356, 0.0177, 0.8371], ["N", "8f", 0.183, 0.5, 0.0358]], "relaxed_in": "r²SCAN+rVV10", "starting_structure": "a measured one from the Crystallography Open Database"}, "values": {"band_gap_eV": 4.42, "gap_type": "indirect, but nearly direct", "valence_top_at": "near k = (1, 0.33, 0)", "conduction_bottom_at": "Γ", "least_direct_gap_eV": 4.43, "least_direct_gap_at": "Γ", "band_gap_with_spin_orbit_eV": 4.42}, "ground_state": {"method": "r²SCAN+rVV10", "program": "dft", "energy_above_hull_meV_per_atom": 150, "band_gap_eV": 3.34, "magnetic_order": "none"}, "notes_on_the_results": {"notes": ["Spin–orbit coupling doesn't change the gap in r²SCAN on this structure, and so is taken not to change HSE06's.", "The remaining notes are on the crystal's structure and ground state.", "Its volume ends 8% smaller than in the measured structure from which it began. The calculation leaves out thermal and zero-point expansion."]}, "run_times": {"this_property": ["HSE06 single point with band energies (76 atoms, 9 k-points, bands at 5 k-points): 46 s on 16 vCPUs (Intel Xeon).", "r²SCAN single point, 2 runs (76 atoms): 10 s (16 k-points) and 36 s (72 k-points) on 16 vCPUs (Intel Xeon).", "r²SCAN single point with band energies, 2 runs (76 atoms, 16 k-points): 14 s (bands at 15 k-points) and 30 s (bands at 52 k-points) on 16 vCPUs (Intel Xeon).", "r²SCAN+SOC single point with band energies (76 atoms, 16 k-points, with a search for the band edges over many further k-points): 65 s on 16 vCPUs (Intel Xeon).", "Together these used 54 vCPU-minutes.", "Of these, the runs added for a study of the band edges with spin–orbit coupling (methods run: r²SCAN, r²SCAN+SOC) used 41 vCPU-minutes.", "A calculation may also rest on runs that weren't added for it."]}}